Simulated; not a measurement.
{"formula": "Li2InRhO4", "space_group": "P2/m", "property": "relaxed structure and formation energy", "method": {"name": "r²SCAN", "program": "dft", "known_error": "On oxides and halides in our tests, it missed measured formation enthalpies by 0.07 eV per atom and volumes by 1% on average. Its competing phases and elements may have used any of our builds. Put on one zero, their energies agreed within 0.13 meV per atom in nine of ten, but about one magnetic run in fifty ended in another state."}, "notes": ["A learned potential took the relaxation's first steps, and DFT finished it. No distortion of lower symmetry was looked for, except any that an order of spins or orbitals brings, so the crystal may be unstable against one.", "The hull is built from a list of measured and predicted phases of these elements, in the same method. Most of those were relaxed by a learned potential and then loosely by DFT, which in a few left the potential's cell as it was.", "In our tests the cohesive energies of 22 transition metals missed by 0.4 eV per atom on average, and a compound carries its elements' errors in proportion.", "A label such as Li1 counts that element's sites, in the structure's order.", "The formation energy is relative to bcc Li, tetragonal In, fcc Rh and O₂ molecules.", "Our list of phases has no other structure of this formula, so none was compared.", "The gap of an oxide of Zn, Cd, In or tetravalent Sn in r²SCAN is often half the real one."], "structure": {"cell": {"a": 5.187, "b": 3.117, "c": 5.305, "beta": 109.64}, "sites": [["Li", "1a", 0, 0, 0], ["Li", "1f", 0, 0.5, 0.5], ["In", "1e", 0.5, 0.5, 0], ["Rh", "1g", 0.5, 0, 0.5], ["O", "2m", 0.2581, 0, 0.7463], ["O", "2n", 0.2684, 0.5, 0.2735]], "relaxed_in": "r²SCAN", "before_relaxation": {"source": "a calculated one from the Alexandria database", "space_group": "P2/m", "cell": {"a": 5.26, "b": 3.161, "c": 5.385, "beta": 109.72}, "sites": [["Li", "1a", 0, 0, 0], ["Li", "1f", 0, 0.5, 0.5], ["In", "1e", 0.5, 0.5, 0], ["Rh", "1g", 0.5, 0, 0.5], ["O", "2m", 0.258, 0, 0.7457], ["O", "2n", 0.2694, 0.5, 0.2738]]}}, "values": {"formation_energy_eV_per_atom": -1.664, "energy_above_hull_meV_per_atom": 24, "cohesive_energy_eV_per_atom": 4.46, "band_gap_eV": 1.69, "gap_is_direct": true, "least_direct_gap_eV": 1.69, "density_g_per_cm3": 6.08, "volume_Å3_per_atom": 10.1, "magnetic_order": "none", "dimensions_of_bonding": 3, "is_polar": false, "nearest_neighbours_Å": {"Rh–O": 2.08, "Li–O": 2.12, "In–O": 2.16}, "neighbours": {"Li1": "6 O (2 at 2.19 and 4 at 2.26 Å) [LiO₆ octahedron]", "Li2": "6 O (2 at 2.12 and 4 at 2.18 Å) [LiO₆ octahedron]", "In": "6 O (4 at 2.16 and 2 at 2.17 Å) [InO₆ octahedron, angles 85 to 95°]", "Rh": "6 O (4 at 2.08 and 2 at 2.09 Å) [RhO₆ octahedron, angles 83 to 97°]", "O1": "1 Rh at 2.09 Å, 2 In at 2.16 Å and 3 Li (2 at 2.18 and 1 at 2.19 Å)", "O2": "2 Rh at 2.08 Å, 3 Li (1 at 2.12 and 2 at 2.26 Å) and 1 In at 2.17 Å"}, "shortest_distances_of_other_pairs_Å": {"Li–In": 3.02, "Li–Rh": 3.02, "Li–Li": 3.08, "In–Rh": 3.08, "In–In": 3.12, "Rh–Rh": 3.12}, "lowest_mixture_of_other_formulas": [{"formula": "LiInO2", "space_group": "I4_1/amd", "share_of_atoms": 0.5, "formation_energy_eV_per_atom": -1.95, "structure_is_from": "the Materials Project"}, {"formula": "LiRhO2", "space_group": "R-3m", "share_of_atoms": 0.5, "formation_energy_eV_per_atom": -1.425, "structure_is_from": "the Materials Project"}], "energy_above_that_mixture_meV_per_atom": 24}, "notes_on_the_results": {"notes": ["Through its 6 O, Li1 shares edges with 6 Li, 4 In and 2 Rh, and corners with 6 Rh. Through its 6 O, Li2 shares edges with 6 Li, 2 In and 4 Rh, and corners with 6 In. Through its 6 O, In shares edges with 6 Li, 2 In and 4 Rh, and corners with 6 Li. Through its 6 O, Rh shares edges with 6 Li, 4 In and 2 Rh, and corners with 6 Li.", "No moments survive from a start with parallel spins.", "The band gap is direct, at the zone-boundary point k = (0.5, 0, −0.5). Here k is in the reciprocal axes of the conventional cell."]}, "run_times": {"relaxation_and_ground_state": ["The learned potential PET-MAD, first guess at the structure, which DFT may not use (8 atoms): 16 s on 4 vCPUs (Intel Xeon).", "r²SCAN single point, 2 runs (8 atoms): 11 s (120 k-points, spin-polarised) and 11 s (432 k-points) on 4 vCPUs (Intel Xeon).", "r²SCAN relaxation (8 atoms, 120 k-points, 6 steps): 11 s on 4 vCPUs (Intel Xeon).", "r²SCAN single point with band energies, 2 runs (8 atoms, 120 k-points): 10 s (bands at 5 k-points) and 15 s (bands at 218 k-points) on 4 vCPUs (Intel Xeon).", "Together these used 4.9 vCPU-minutes."]}}